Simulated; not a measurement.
{"material": "Re₃B on 6H-SiC(0001)", "family": "contacts to silicon carbide", "design": {"semiconductor": "6H-SiC", "face": "(0001)", "contact": "Re3B"}, "name": "Re₃B on 6H-SiC(0001)", "semiconductor": "6H-SiC", "semiconductor_face": "(0001)", "contact": "Re3B", "contact_structure": "relaxed from COD 1511311", "contact_space_group": "Cmcm", "spin": "none, so any magnetic order is left out", "terminating_element": null, "segregated_element": null, "method": "Periodic cells of alternating semiconductor and contact, each with two interfaces and its own orientation of the contact, which takes the strain. The learned potential PET-MAD chose each cell's endings and arrangement. Our DFT code then relaxed all but the semiconductor's middle in r²SCAN (PAW, 480 eV). A barrier joins r²SCAN's Fermi level to the bulk's HSE06 band edges through the electrostatic potential in that middle, with spin–orbit coupling in the valence edge. It is the named face's, and the interface energy is the mean of that face's and the opposite one's. The interface energy is against the bulk semiconductor and the strained contact, whose strain energy is the learned potential's, at the chemical potentials given, which are in the middle of any range that is left free, and against the pure element for any added atoms. That with no reservoir has each cell at the potentials that favour it least, of those that the two crystals allow. A relaxation has settled once its forces are under 0.12 eV/Å and the next step promises under 0.03 eV, or once they are under 0.35 eV/Å and two steps have gained under 0.03 eV.", "check_against_measurements": {"summary": "This method failed its comparison with measurements on such contacts. Against 8 published barriers of cleanly laid or reacted contacts on bare 6H-SiC, it was 0.39 eV off (root mean square), and 0.18 eV too high on average. Seven more, on oxygen-covered 3C-SiC, were 0.71 eV too low. Over all 15, the difference between two contacts was 0.51 eV off, which is worse than the 0.41 eV of predicting none, and had the right sign in only 12 of 23 pairs that differ by 0.2 eV or more. Most compounds, and interface energies, are unchecked. The calculated gaps are 0.11 to 0.14 eV under the measured ones in Hara's thesis (Kyoto University). So these values are this method's, and aren't known to be a real contact's.", "properties": {}}, "notes": ["with one cell, the barrier is that of the arrangement found, and another search could give a different one", "on this polar face the barrier is rough, as the potential's slope in the semiconductor's middle is followed in a straight line to the face", "every interface is clean and at 0 K; the search lets the outer 3 to 4 Å of each crystal mix, which for a reactive metal can take up most or all of the contact, as that may be only 11 Å thick", "the search is short and can miss the lowest arrangement, and the barriers have no image lowering or band bending", "the k-mesh is shifted to leave out the zone's centre, so states at a band's very edge aren't sampled; a negative barrier means that the Fermi level lies in the band, and its size is rough", "VASP supplied the band edges' small steps from the k-mesh to the true extrema, and the spin–orbit shift", "the search could add or remove outer atoms, so the element that meets the contact needn't be the one that usually ends this face"], "electron_barrier_eV": 0.81, "hole_barrier_eV": 2.1, "hse06_band_gap_eV": 2.91, "interface_energy_J_per_m2": 2.63, "interface_energy_with_no_reservoir_J_per_m2": 3.04, "values_are": "means over the cells", "cells_without_a_result": 0, "barrier_standard_error_eV": 0.27, "barrier_standard_error_is": "from the 0.27 eV by which such a contact's cells usually scatter", "chemical_potentials_against_the_elements_eV": {"Si": -0.36, "C": -0.36, "Re": -0.15, "B": -0.45}, "cells": [{"contact_face": "(001)", "contact_strains_percent": [0.9, -4.0], "area_angstrom2": 65.6, "formula": "C64B20Re59Si73", "electron_barrier_eV": 0.81, "hole_barrier_eV": 2.1, "interface_energy_J_per_m2": 2.63, "rough_electron_barrier_at_the_opposite_face_eV": 1.31, "k_mesh": [4, 4, 1], "largest_force_eV_per_angstrom": 0.088, "relaxation_settled": true, "thickest_mixed_layer_angstrom": 0.3, "contact_atoms": 79, "contact_atoms_over_3.6_angstrom_from_the_semiconductors": 49, "structure_from_the_learned_potential": {"lattice_angstrom": [[-6.153, 0.0, 0.0], [3.077, -10.658, 0.0], [1.088, -4.29, 37.222]], "species": ["Re", "Re", "Re", "Re", "Re", "B", "B", "B", "B", "B", "Re", "Re", "Re", "Re", "Re", "Re", "Re", "Re", "Re", "Re", "Si", "Si", "Si", "Si", "Si", "Si", "Si", "Si", "C", "C", "C", "C", "C", "C", "C", "C", "Si", "Si", "Si", "Si", "Si", "Si", "Si", "Si", "C", "C", "C", "C", "C", "C", "C", "C", "Si", "Si", "Si", "Si", "Si", "Si", "Si", "Si", "C", "C", "C", "C", "C", "C", "C", "C", "Si", "Si", "Si", "Si", "Si", "Si", "Si", "Si", "C", "C", "C", "C", "C", "C", "C", "C", "Si", "Si", "Si", "Si", "Si", "Si", "Si", "Si", "C", "C", "C", "C", "C", "C", "C", "C", "Si", "Si", "Si", "Si", "Si", "Si", "Si", "Si", "C", "C", "C", "C", "C", "C", "C", "C", "Si", "Si", "Si", "Si", "Si", "Si", "Si", "Si", "C", "C", "C", "C", "C", "C", "C", "C", "Si", "Si", "Si", "Si", "Si", "Si", "Si", "Si", "C", "C", "C", "C", "C", "C", "C", "C", "Si", "Si", "Si", "Si", "Si", "Si", "Si", "Si", "Re", "Re", "Re", "Re", "Si", "Re", "Re", "Re", "Re", "Re", "B", "B", "B", "B", "B", "Re", "Re", "Re", "Re", "Re", "Re", "Re", "Re", "Re", "Re", "B", "B", "B", "B", "B", "Re", "Re", "Re", "Re", "Re", "Re", "Re", "Re", "Re", "Re", "Re", "Re", "Re", "Re", "Re", "B", "B", "B", "B", "B", "Re", "Re", "Re", "Re", "Re", "Re", "Re", "Re", "Re", "Re"], "cartesian_positions_angstrom": [[1.054, -9.728, -14.099], [-0.184, -1.221, -14.079], [-0.789, -7.558, -14.057], [-2.656, -5.432, -14.023], [-4.499, -3.331, -14.036], [2.856, -9.988, -12.863], [-4.566, -1.488, -12.759], [0.957, -7.89, -12.711], [-0.929, -5.748, -12.674], [-2.788, -3.569, -12.682], [-0.629, -3.533, -12.609], [-1.141, -9.937, -12.628], [-2.403, -1.38, -12.619], [1.253, -5.704, -12.562], [-2.994, -7.759, -12.492], [1.304, -9.594, -11.406], [0.007, -0.939, -11.359], [-0.687, -7.543, -11.304], [-4.523, -3.22, -11.298], [-2.536, -5.215, -11.267], [-2.773, -9.116, -10.029], [1.4, -5.7, -9.99], [-0.304, -3.736, -9.845], [-1.822, -0.955, -9.715], [-4.402, -1.008, -9.677], [-0.258, -9.265, -9.645], [-2.819, -3.26, -9.62], [-1.191, -6.08, -9.53], [-3.038, -8.892, -8.034], [1.537, -6.163, -8.004], [-0.057, -3.539, -7.878], [-1.56, -0.869, -7.829], [-0.017, -8.928, -7.836], [-4.618, -0.932, -7.816], [-3.07, -3.534, -7.798], [-1.505, -6.225, -7.754], [1.558, -7.986, -7.398], [-3.08, -10.649, -7.285], [-3.078, -5.324, -7.256], [-4.649, -2.692, -7.226], [-1.545, -8.02, -7.238], [0.029, -5.301, -7.208], [-1.539, -2.643, -7.18], [-3.088, -0.025, -7.162], [-1.545, -8.004, -5.35], [-3.082, -5.331, -5.356], [-4.628, -2.672, -5.333], [1.548, -7.986, -5.43], [0.016, -5.326, -5.329], [-1.536, -2.66, -5.31], [-3.081, -0.007, -5.304], [-0.002, 0.011, -5.37], [-3.084, -8.878, -4.733], [1.547, -6.226, -4.726], [-0.0, -3.554, -4.699], [0.009, -8.874, -4.732], [-1.538, -6.22, -4.725], [-3.083, -3.555, -4.714], [-4.627, -0.89, -4.714], [-1.532, -0.883, -4.706], [-3.077, -8.882, -2.831], [1.538, -6.217, -2.831], [0.0, -3.553, -2.831], [0.0, -8.882, -2.831], [-1.538, -6.217, -2.831], [-3.077, -3.553, -2.831], [-4.615, -0.888, -2.831], [-1.538, -0.888, -2.831], [1.538, -9.77, -2.204], [0.0, -7.105, -2.204], [-1.538, -4.441, -2.204], [-1.538, -9.77, -2.204], [-3.077, -7.105, -2.204], [-4.615, -4.441, -2.204], [0.0, -1.776, -2.204], [-3.077, -1.776, -2.204], [1.538, -9.77, -0.317], [0.0, -7.105, -0.317], [-1.538, -4.441, -0.317], [-1.538, -9.77, -0.317], [-3.077, -7.105, -0.317], [-4.615, -4.441, -0.317], [0.0, -1.776, -0.317], [-3.077, -1.776, -0.317], [-1.538, -7.993, 0.314], [-3.077, -5.329, 0.314], [-4.615, -2.664, 0.314], [1.538, -7.993, 0.314], [0.0, -5.329, 0.314], [-1.538, -2.664, 0.314], [-3.077, 0.0, 0.314], [0.0, 0.0, 0.314], [-1.538, -7.993, 2.206], [-3.077, -5.329, 2.206], [-4.615, -2.664, 2.206], [1.538, -7.993, 2.206], [0.0, -5.329, 2.206], [-1.538, -2.664, 2.206], [-3.077, 0.0, 2.206], [0.0, 0.0, 2.206], [1.538, -9.77, 2.831], [0.0, -7.105, 2.831], [-1.538, -4.441, 2.831], [-1.538, -9.77, 2.831], [-3.077, -7.105, 2.831], [-4.615, -4.441, 2.831], [0.0, -1.776, 2.831], [-3.077, -1.776, 2.831], [1.537, -9.768, 4.727], [-0.005, -7.108, 4.724], [-1.541, -4.436, 4.73], [-1.534, -9.777, 4.727], [-3.078, -7.11, 4.711], [-4.618, -4.437, 4.717], [0.004, -1.768, 4.732], [-3.072, -1.775, 4.732], [-3.071, -8.887, 5.335], [1.54, -6.218, 5.321], [0.002, -3.543, 5.345], [-0.004, -8.884, 5.352], [-1.55, -6.22, 5.334], [-3.087, -3.552, 5.348], [-4.606, -0.892, 5.364], [-1.536, -0.88, 5.359], [1.543, -6.217, 7.198], [-3.062, -8.891, 7.221], [-1.564, -6.219, 7.225], [0.001, -3.54, 7.244], [-3.1, -3.552, 7.251], [-0.003, -8.879, 7.261], [-1.528, -0.875, 7.269], [-4.594, -0.895, 7.283], [-0.003, -5.343, 7.786], [1.568, -7.988, 7.822], [-1.559, -2.668, 7.84], [-1.558, -7.989, 7.866], [-3.1, -5.324, 7.865], [-3.069, 0.005, 7.904], [-6.12, 0.01, 7.894], [-4.618, -2.662, 7.926], [-0.006, -5.362, 9.638], [1.595, -7.974, 9.682], [-1.576, -2.673, 9.724], [-3.1, -5.304, 9.762], [-1.583, -7.987, 9.764], [-3.013, -10.646, 9.779], [-3.071, 0.001, 9.859], [-4.617, -2.646, 9.888], [0.041, -8.781, 10.214], [-0.085, -3.63, 10.265], [-1.469, -0.895, 10.297], [-1.522, -6.159, 10.284], [1.457, -6.27, 10.392], [-3.054, -3.535, 10.482], [-3.159, -8.935, 10.562], [-4.622, -0.862, 10.63], [-1.333, -7.73, 12.106], [-3.227, -5.468, 12.125], [0.571, -9.926, 12.233], [-5.091, -3.339, 12.265], [-0.716, -1.296, 12.483], [-4.514, -0.939, 13.258], [-0.856, -5.276, 13.297], [-3.275, -9.378, 13.304], [1.0, -7.314, 13.291], [-2.642, -3.081, 13.366], [-2.939, -7.198, 13.499], [1.33, -5.071, 13.537], [-1.064, -9.386, 13.532], [-0.508, -3.079, 13.687], [-2.41, -0.885, 13.715], [-3.024, -5.348, 14.862], [-1.162, -7.506, 14.859], [-4.841, -3.207, 14.913], [-0.554, -1.086, 14.919], [0.694, -9.602, 14.896], [0.576, -5.805, 15.662], [-1.267, -3.696, 15.715], [-3.716, -7.919, 15.667], [-3.122, -1.536, 15.739], [-1.87, -10.058, 15.677], [-1.961, -8.212, 16.989], [-3.81, -6.075, 16.988], [-0.109, -10.321, 17.013], [0.512, -3.946, 17.006], [-1.354, -1.823, 17.016], [-3.464, -3.869, 17.233], [-5.32, -1.721, 17.239], [-1.624, -6.001, 17.2], [2.078, -10.249, 17.219], [0.226, -8.111, 17.206], [0.763, -5.62, 18.435], [-1.075, -3.485, 18.456], [-3.546, -7.746, 18.439], [-2.928, -1.337, 18.467], [-1.7, -9.868, 18.45], [-1.021, -7.351, 19.561], [-2.87, -5.221, 19.568], [0.833, -9.479, 19.572], [-4.706, -3.085, 19.586], [-0.392, -0.951, 19.588], [1.695, -4.761, 21.024], [-0.142, -2.634, 21.019], [-2.626, -6.908, 20.996], [-1.981, -0.493, 21.02], [-0.769, -9.025, 21.009], [-2.946, -9.102, 20.829], [1.358, -6.972, 20.806], [-4.17, -0.561, 20.836], [-0.482, -4.843, 20.794], [-2.326, -2.695, 20.81], [-0.866, -7.176, 22.303], [-2.684, -5.052, 22.303], [0.985, -9.303, 22.326], [-4.514, -2.884, 22.329], [-0.221, -0.783, 22.341]]}, "structure_relaxed_in_r2scan": {"lattice_angstrom": [[-6.153, 0.0, 0.0], [3.077, -10.658, 0.0], [1.133, -4.317, 37.288]], "species": ["Re", "Re", "Re", "Re", "Re", "B", "B", "B", "B", "B", "Re", "Re", "Re", "Re", "Re", "Re", "Re", "Re", "Re", "Re", "Si", "Si", "Si", "Si", "Si", "Si", "Si", "Si", "C", "C", "C", "C", "C", "C", "C", "C", "Si", "Si", "Si", "Si", "Si", "Si", "Si", "Si", "C", "C", "C", "C", "C", "C", "C", "C", "Si", "Si", "Si", "Si", "Si", "Si", "Si", "Si", "C", "C", "C", "C", "C", "C", "C", "C", "Si", "Si", "Si", "Si", "Si", "Si", "Si", "Si", "C", "C", "C", "C", "C", "C", "C", "C", "Si", "Si", "Si", "Si", "Si", "Si", "Si", "Si", "C", "C", "C", "C", "C", "C", "C", "C", "Si", "Si", "Si", "Si", "Si", "Si", "Si", "Si", "C", "C", "C", "C", "C", "C", "C", "C", "Si", "Si", "Si", "Si", "Si", "Si", "Si", "Si", "C", "C", "C", "C", "C", "C", "C", "C", "Si", "Si", "Si", "Si", "Si", "Si", "Si", "Si", "C", "C", "C", "C", "C", "C", "C", "C", "Si", "Si", "Si", "Si", "Si", "Si", "Si", "Si", "Re", "Re", "Re", "Re", "Si", "Re", "Re", "Re", "Re", "Re", "B", "B", "B", "B", "B", "Re", "Re", "Re", "Re", "Re", "Re", "Re", "Re", "Re", "Re", "B", "B", "B", "B", "B", "Re", "Re", "Re", "Re", "Re", "Re", "Re", "Re", "Re", "Re", "Re", "Re", "Re", "Re", "Re", "B", "B", "B", "B", "B", "Re", "Re", "Re", "Re", "Re", "Re", "Re", "Re", "Re", "Re"], "cartesian_positions_angstrom": [[1.04, -9.636, -14.118], [-0.181, -1.137, -14.094], [-0.789, -7.44, -14.088], [-2.632, -5.315, -14.072], [-4.491, -3.239, -14.055], [2.863, -9.909, -12.91], [-4.553, -1.373, -12.786], [0.921, -7.816, -12.756], [-1.022, -5.703, -12.618], [-2.811, -3.508, -12.633], [-0.669, -3.496, -12.644], [-1.154, -9.818, -12.656], [-2.418, -1.288, -12.607], [1.167, -5.628, -12.619], [-3.027, -7.68, -12.546], [1.317, -9.478, -11.444], [-0.028, -0.866, -11.422], [-0.72, -7.494, -11.298], [-4.538, -3.084, -11.335], [-2.729, -5.246, -11.314], [-2.741, -9.035, -10.052], [1.309, -5.834, -9.955], [-0.225, -3.665, -9.752], [-1.846, -1.013, -9.76], [-4.404, -0.943, -9.691], [-0.226, -9.238, -9.655], [-2.794, -3.365, -9.633], [-1.228, -5.929, -9.569], [-3.035, -8.884, -8.039], [1.516, -6.175, -7.983], [-0.029, -3.523, -7.831], [-1.577, -0.879, -7.859], [-0.015, -8.924, -7.84], [-4.621, -0.926, -7.825], [-3.069, -3.544, -7.798], [-1.516, -6.201, -7.782], [1.554, -7.986, -7.387], [-3.091, -10.649, -7.307], [-3.091, -5.327, -7.257], [-4.634, -2.677, -7.216], [-1.542, -8.0, -7.264], [0.016, -5.301, -7.196], [-1.541, -2.642, -7.179], [-3.09, -0.018, -7.175], [-1.545, -7.997, -5.361], [-3.084, -5.33, -5.351], [-4.619, -2.662, -5.326], [1.548, -7.987, -5.421], [0.011, -5.322, -5.319], [-1.537, -2.654, -5.306], [-3.08, -0.002, -5.309], [-0.006, 0.011, -5.38], [-3.082, -8.878, -4.74], [1.544, -6.225, -4.727], [0.003, -3.548, -4.703], [0.006, -8.871, -4.738], [-1.542, -6.219, -4.728], [-3.082, -3.553, -4.714], [-4.627, -0.883, -4.718], [-1.534, -0.879, -4.71], [-3.077, -8.882, -2.831], [1.538, -6.217, -2.831], [0.0, -3.553, -2.831], [0.0, -8.882, -2.831], [-1.538, -6.217, -2.831], [-3.077, -3.553, -2.831], [-4.615, -0.888, -2.831], [-1.538, -0.888, -2.831], [1.538, -9.77, -2.204], [0.0, -7.105, -2.204], [-1.538, -4.441, -2.204], [-1.538, -9.77, -2.204], [-3.077, -7.105, -2.204], [-4.615, -4.441, -2.204], [0.0, -1.776, -2.204], [-3.077, -1.776, -2.204], [1.538, -9.77, -0.317], [0.0, -7.105, -0.317], [-1.538, -4.441, -0.317], [-1.538, -9.77, -0.317], [-3.077, -7.105, -0.317], [-4.615, -4.441, -0.317], [0.0, -1.776, -0.317], [-3.077, -1.776, -0.317], [-1.538, -7.993, 0.314], [-3.077, -5.329, 0.314], [-4.615, -2.664, 0.314], [1.538, -7.993, 0.314], [0.0, -5.329, 0.314], [-1.538, -2.664, 0.314], [-3.077, 0.0, 0.314], [0.0, 0.0, 0.314], [-1.538, -7.993, 2.206], [-3.077, -5.329, 2.206], [-4.615, -2.664, 2.206], [1.538, -7.993, 2.206], [0.0, -5.329, 2.206], [-1.538, -2.664, 2.206], [-3.077, 0.0, 2.206], [0.0, 0.0, 2.206], [1.538, -9.77, 2.831], [0.0, -7.105, 2.831], [-1.538, -4.441, 2.831], [-1.538, -9.77, 2.831], [-3.077, -7.105, 2.831], [-4.615, -4.441, 2.831], [0.0, -1.776, 2.831], [-3.077, -1.776, 2.831], [1.537, -9.77, 4.725], [-0.005, -7.107, 4.723], [-1.542, -4.438, 4.726], [-1.534, -9.776, 4.723], [-3.079, -7.111, 4.711], [-4.619, -4.438, 4.715], [0.002, -1.772, 4.726], [-3.072, -1.776, 4.728], [-3.071, -8.886, 5.343], [1.54, -6.216, 5.332], [0.0, -3.545, 5.35], [-0.002, -8.883, 5.355], [-1.55, -6.219, 5.341], [-3.087, -3.552, 5.352], [-4.609, -0.892, 5.363], [-1.535, -0.882, 5.362], [1.542, -6.214, 7.21], [-3.064, -8.886, 7.226], [-1.561, -6.219, 7.228], [-0.002, -3.546, 7.241], [-3.098, -3.553, 7.248], [0.001, -8.879, 7.256], [-1.525, -0.879, 7.263], [-4.6, -0.893, 7.266], [-0.007, -5.342, 7.816], [1.565, -7.985, 7.845], [-1.558, -2.669, 7.857], [-1.55, -7.988, 7.876], [-3.094, -5.322, 7.878], [-3.069, 0.0, 7.896], [-6.12, 0.012, 7.903], [-4.621, -2.662, 7.92], [-0.016, -5.353, 9.669], [1.588, -7.966, 9.707], [-1.574, -2.67, 9.74], [-3.1, -5.306, 9.784], [-1.566, -7.987, 9.777], [-3.016, -10.637, 9.786], [-3.064, -0.002, 9.831], [-4.63, -2.642, 9.862], [0.041, -8.802, 10.269], [-0.083, -3.619, 10.319], [-1.472, -0.89, 10.324], [-1.53, -6.172, 10.338], [1.458, -6.247, 10.425], [-3.078, -3.523, 10.49], [-3.142, -8.906, 10.571], [-4.605, -0.865, 10.627], [-1.343, -7.733, 12.205], [-3.245, -5.427, 12.21], [0.6, -9.885, 12.338], [-5.11, -3.39, 12.367], [-0.724, -1.238, 12.516], [-4.526, -0.972, 13.287], [-0.869, -5.287, 13.338], [-3.292, -9.388, 13.36], [1.005, -7.304, 13.362], [-2.592, -3.057, 13.404], [-2.956, -7.188, 13.572], [1.301, -5.075, 13.658], [-1.087, -9.411, 13.625], [-0.509, -3.108, 13.807], [-2.437, -0.872, 13.773], [-3.019, -5.338, 14.908], [-1.168, -7.485, 14.896], [-4.81, -3.17, 14.959], [-0.546, -1.081, 14.978], [0.706, -9.57, 14.941], [0.55, -5.834, 15.734], [-1.277, -3.726, 15.765], [-3.728, -7.929, 15.732], [-3.118, -1.533, 15.78], [-1.887, -10.068, 15.729], [-1.943, -8.204, 17.019], [-3.791, -6.048, 17.024], [-0.096, -10.307, 17.042], [0.532, -3.933, 17.022], [-1.336, -1.819, 17.056], [-3.452, -3.842, 17.306], [-5.302, -1.698, 17.32], [-1.623, -5.982, 17.295], [2.086, -10.232, 17.295], [0.228, -8.094, 17.29], [0.8, -5.587, 18.487], [-1.026, -3.462, 18.497], [-3.508, -7.718, 18.477], [-2.888, -1.307, 18.503], [-1.664, -9.842, 18.492], [-1.041, -7.31, 19.62], [-2.882, -5.184, 19.637], [0.813, -9.444, 19.623], [-4.717, -3.052, 19.643], [-0.405, -0.916, 19.64], [1.72, -4.7, 21.115], [-0.115, -2.558, 21.111], [-2.603, -6.84, 21.097], [-1.956, -0.416, 21.103], [-0.74, -8.946, 21.095], [-2.918, -9.051, 20.831], [1.385, -6.926, 20.818], [-4.141, -0.509, 20.848], [-0.447, -4.787, 20.815], [-2.294, -2.643, 20.832], [-0.788, -7.059, 22.357], [-2.614, -4.94, 22.35], [1.066, -9.167, 22.374], [-4.458, -2.786, 22.372], [-0.154, -0.664, 22.397]]}}], "notes_on_the_results": {"notes": ["the search could add or remove atoms at the chemical potentials given, as if from a reservoir, and the interface energy includes what that gained; had the two crystals been their only source, with pure elements left over, the same cells would give 3.04 J/m², or less if those elements reacted in turn"]}, "run_times": ["structure search with the learned potential PET-MAD, 2 runs (191 to 216 atoms): 744 to 1,386 s each on 16 vCPUs (AMD EPYC, Intel Xeon).", "r²SCAN relaxation in our DFT code (216 atoms): 292 s on 16 vCPUs (AMD EPYC).", "r²SCAN single point in our DFT code (216 atoms): 988 s on 16 vCPUs (AMD EPYC)."]}